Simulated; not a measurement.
{"formula": "Ag2V2O7", "space_group": "C2/m", "property": "Bader charges", "method": {"name": "r²SCAN, with Bader's analysis of the density", "program": "our DFT code", "known_error": "In our tests on over 100 crystals, our DFT code's and VASP's mean charges of an element differed by 0.01 e in the median, and by about 0.3 e at most, in perchlorates, where our DFT code's match a calculation with all the electrons."}, "notes": ["Sites are numbered by element in the order of the structure's list, and are given only where an element's atoms differ by 0.05 e or more.", "A Bader charge is not an oxidation state: in a salt it's usually smaller, and in an alloy it also counts how the atoms share the space.", "Our own script averages the atoms' charges, and gives any maximum of the density on a bond between two like atoms of a non-metal or metalloid to those atoms.", "The remaining notes are on the crystal's structure and ground state.", "r²SCAN can choose the wrong magnetic order, or give one to a crystal that really has none."], "caution": "The crystal's structure or ground state is in some doubt; see the notes after the results.", "structure": {"cell": {"a": 6.946, "b": 8.706, "c": 5.022, "beta": 96.55}, "sites": [["Ag", "4g", 0, 0.3104, 0], ["V", "4i", 0.2383, 0, 0.4144], ["O", "2c", 0, 0, 0.5], ["O", "4i", 0.3824, 0, 0.7078], ["O", "8j", 0.2338, 0.3353, 0.766]], "relaxed_in": "r²SCAN", "starting_structure": "a calculated one from the Alexandria database"}, "values": {"mean_charges_e": {"Ag": 1.12, "V": 2.27, "O": -0.97}, "charges_of_unlike_sites_e": {"O1": -1.06, "O2": -0.96, "O3": -0.95}, "mean_basin_volumes_Å3": {"Ag": 16.2, "V": 7.5, "O": 14.8}}, "ground_state": {"method": "r²SCAN", "program": "our DFT code", "energy_above_hull_meV_per_atom": 89, "magnetic_order": "antiferromagnetic"}, "notes_on_the_results": {"notes": ["The remaining notes are on the crystal's structure and ground state.", "Another structure of this formula, one built by analogy with a form of Cu₂V₂O₇, in space group C2/c, lies 36 meV per atom below the crystal.", "Without a U, the gap in r²SCAN of a compound with moments on an open d shell can be several times too narrow."]}, "run_times": {"this_property": ["Our DFT code, r²SCAN single point with Bader charges (11 atoms, 288 k-points, spin-polarised): 34 s on 16 vCPUs (AMD EPYC)."]}}